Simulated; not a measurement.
{"formula": "ScGa", "space_group": "Cmcm", "property": "a calculation that gave no result", "of": {"calculation": "magnetocrystalline anisotropy", "settings": {"functional": "r2SCAN", "self-consistent": false}}, "method": {"name": "magnetocrystalline anisotropy, for the crystal as relaxed in r²SCAN", "program": "dft"}, "caution": "The crystal's structure or ground state is in some doubt; see the notes after the results.", "structure": {"cell": {"a": 4.039, "b": 10.174, "c": 3.876}, "sites": [["Sc", "4c", 0, 0.1381, 0.25], ["Ga", "4c", 0, 0.4199, 0.25]], "relaxed_in": "r²SCAN", "starting_structure": "a measured one from the Crystallography Open Database"}, "ground_state": {"method": "r²SCAN", "program": "dft", "energy_above_hull_meV_per_atom": 0, "magnetic_order": "ferromagnetic", "kind_of_order_is_decided_in_this_method": false}, "notes_on_the_results": {"notes": ["The anisotropy is not settled, since the spins' response to spin–orbit coupling could not be solved.", "The remaining notes are on the crystal's structure and ground state.", "Learned potentials relaxed some other structures of this formula and put them higher, and DFT didn't calculate them, so one may still be lower.", "The magnetic order is undecided, since the lowest states are too close to rank with confidence. DFT often gives a metal weak moments that the real one lacks, so this one's may not be real."]}, "run_times": {"this_calculation": ["r²SCAN single point with force-theorem magnetic anisotropy, stopped by an error (4 atoms, 600 k-points, spin-polarised): 10 s on 16 vCPUs (AMD EPYC)."]}}